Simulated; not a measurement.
{"formula": "LaPd2Al", "space_group": "P6_3/mmc", "property": "electric field gradients and quadrupole couplings", "method": {"name": "r²SCAN", "program": "our DFT code", "known_error": "In our tests on 74 crystals, 83 quadrupole couplings of various elements lay typically 10% from the measured ones, and within 25% four times in five, though small ones can be far off."}, "notes": ["The gradients are for atoms at rest. Vzz is the tensor's principal value of largest size. A coupling is the size of eQVzz/h, for the isotope's tabulated quadrupole moment Q (Stone, IAEA, INDC(NDS)-0833, 2021).", "The gradient at Pd is what is left of large parts that cancel. In our repeats of gradients over 0.3 × 10²¹ V/m² that passed our other checks, our DFT code's and VASP's sizes differed by over a quarter at 3 of 36 sites of Pd and 12 of 55 of Pt."], "caution": "Some of these results are doubtful; see the notes after them.", "values": {"sites": {"La": {"Vzz_1e21_V_per_m2": -10.5, "asymmetry": 0.0, "isotope": "139La", "quadrupole_coupling_size_MHz": 52.3, "highest_NQR_line_MHz": 11.2}, "Pd": {"Vzz_1e21_V_per_m2": 8.56, "asymmetry": 0.0, "isotope": "105Pd", "quadrupole_coupling_size_MHz": 137, "highest_NQR_line_MHz": 41.0}, "Al": {"Vzz_1e21_V_per_m2": 3.39, "asymmetry": 0.0, "Vzz_axis": "along c", "isotope": "27Al", "quadrupole_coupling_size_MHz": 12.0, "highest_NQR_line_MHz": 3.61}}}, "structure": {"cell": {"a": 4.409, "c": 9.893}, "sites": [["La", "2c", "1/3", "2/3", 0.25], ["Pd", "4f", "1/3", "2/3", 0.5637], ["Al", "2a", 0, 0, 0]], "relaxed_in": "r²SCAN", "starting_structure": "a calculated one from the Alexandria database"}, "ground_state": {"method": "r²SCAN", "program": "our DFT code", "energy_above_hull_meV_per_atom": 0, "magnetic_order": "none"}, "notes_on_the_results": {"notes": ["By Löwdin's projections, Al's p orbital along the axis of Vzz holds 0.64 electrons, and the two across it 0.81 each on average. These counts move charge from anions to cations, so they compare only between sites with like neighbours, and to about 0.03 electron. In our tests an imbalance of under 0.2 electron followed the gradient poorly.", "At La and Pd, a coarser mesh of k-points may change the gradient by up to a quarter, or by 0.04 × 10²¹ V/m² where it is small."]}, "run_times": {"this_property": ["Our DFT code, r²SCAN single point with electric field gradients (8 atoms, 3,249 k-points): 11 s on 16 vCPUs (AMD EPYC).", "Our DFT code, r²SCAN single point with electric field gradients (8 atoms, 1,575 k-points): 18 s on 4 vCPUs (AMD EPYC).", "Our DFT code, r²SCAN single point (8 atoms, 605 k-points): 13 s on 4 vCPUs (AMD EPYC).", "Together these used 5.0 vCPU-minutes."]}}